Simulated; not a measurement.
{"formula": "CaGd2S2F4", "space_group": "I4/mmm", "property": "orbital make-up of the electronic states", "method": {"name": "r²SCAN, with Löwdin's projections of the states", "program": "our DFT code", "known_error": "In our tests on 61 crystals, our DFT code and VASP agreed within 0.05 eV on a centre and 1 point on a share nine times in ten, but another choice of orbitals often changes a share by 10 to 60% of itself, and typically moves a centre by 0.1 eV, or by 0.3 for an early metal's d and 0.7 for a metal's p."}, "notes": ["Our DFT code projects the states on free atoms' orbitals, made orthogonal by Löwdin's method, and our own script averages over energy, so counts and shares are approximate.", "A shell's centre is the mean energy of the middle 80% of its filled states, over all its element's atoms, and its marks are the means around their 10% and 90% points. Its count includes its share of the bonds, so a formally empty shell has one too.", "What a shell has below the lowest energy that is counted, as in the 2s bands of N, O and F, is left out, so its count can be short.", "r²SCAN puts Gd's filled 4f states about 3 eV too high, and its empty ones too low.", "Energies are from the valence-band top, and states are counted down to −12 eV. A shell may have gaps between its marks, so its centre is a mean and needn't be a level. Weight in a distant band can pull a mark far out, and the centre too.", "The shares of the highest filled and the lowest empty state are means over any states that are degenerate with them. Those within 0.3 eV can differ, since a flatter band nearby can outweigh that state.", "The rest of the states lies in shells that aren't named, such as most elements' outer s, or in no orbital, as between the atoms. Most metals' empty p shells aren't projected on, so their neighbours' counts and shares take in part of that weight.", "The empty d shell of Ca is projected on for the shares, and not for the counts.", "The d shells of Ca and Gd are wide enough to take in part of the neighbours' states, so their weight in the filled states can be too high.", "These states are calculated without spin–orbit coupling, which would split Gd 4f.", "The remaining notes are on the crystal's structure and ground state.", "The gap in r²SCAN is typically 20 to 30% too narrow, by our tests.", "r²SCAN can choose the wrong magnetic order, or give one to a crystal that really has none."], "structure": {"cell": {"a": 3.839, "c": 19.141}, "sites": [["Ca", "2a", 0, 0, 0], ["Gd", "4e", 0, 0, 0.3471], ["S", "4e", 0, 0, 0.1975], ["F", "8g", 0, 0.5, 0.0703]], "relaxed_in": "r²SCAN", "starting_structure": "a calculated one, made by putting other elements into a structure from the Materials Project or the Crystallography Open Database and relaxing it with the learned potential PET-OMat"}, "values": {"filled_shells": {"Gd 5d": {"electrons_per_atom": 1.5, "centre_eV": -3.83, "lower_mark_eV": -10.5, "upper_mark_eV": -0.9}, "Gd 4f": {"electrons_per_atom": 7.1, "centre_eV": -4.22, "lower_mark_eV": -4.5, "upper_mark_eV": -4.1}, "S 3p": {"electrons_per_atom": 4.7, "centre_eV": -1.67, "lower_mark_eV": -3.3, "upper_mark_eV": -0.5}, "F 2p": {"electrons_per_atom": 5.7, "centre_eV": -5.4, "lower_mark_eV": -6.2, "upper_mark_eV": -4.4}}, "shares_within_0.3_eV_of_the_valence_band_top_percent": {"S 3p": 84, "Gd 5d": 6, "Gd 4f": 3, "F 2p": 2, "the rest": 5}, "shares_within_0.3_eV_of_the_conduction_band_bottom_percent": {"Gd 5d": 58, "Gd 4f": 30, "F 2p": 3, "S 3p": 1, "Ca 3d": 1, "the rest": 7}, "shares_of_the_highest_filled_state_percent": {"S 3p": 90, "Gd 4f": 5, "Gd 5d": 3, "F 2p": 1, "the rest": 2}, "shares_of_the_lowest_empty_state_percent": {"Gd 5d": 69, "Gd 4f": 18, "F 2p": 3, "Ca 3d": 1, "the rest": 9}}, "ground_state": {"method": "r²SCAN", "program": "our DFT code", "energy_above_hull_meV_per_atom": 0, "magnetic_order": "antiferromagnetic"}, "run_times": {"this_property": ["Our DFT code, r²SCAN single point with density of states, 2 runs (18 atoms, 196 k-points, 1,800-point k-mesh for the density of states, spin-polarised): 4.5 to 5.1 min each on 16 vCPUs (Intel Xeon).", "Of these, the runs added for the analysis of the shells (methods run: r²SCAN) used 72 vCPU-minutes.", "Of these, the runs added for the analysis of the band edges (methods run: r²SCAN) used 81 vCPU-minutes.", "A calculation may also rest on runs that weren't added for it."]}}